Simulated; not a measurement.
{"material": "ZrRu on GaP(001)", "family": "metallic compounds on III–V and II–VI semiconductors", "design": {"semiconductor": "GaP", "face": "(001)", "contact": "ZrRu"}, "name": "ZrRu on GaP(001)", "semiconductor": "GaP", "semiconductor_face": "(001)", "contact": "ZrRu", "contact_structure": "relaxed from COD 1539013", "contact_space_group": "Pm-3m", "spin": "none, so any magnetic order is left out", "terminating_element": null, "segregated_element": null, "method": "Periodic cells of alternating semiconductor and contact, each with two interfaces and its own orientation of the contact, which takes the strain. The learned potential PET-MAD chose each cell's endings and arrangement. Our DFT code then relaxed all but the semiconductor's middle in r²SCAN (PAW, 480 eV). A barrier joins r²SCAN's Fermi level to the bulk's HSE06 band edges through the electrostatic potential in that middle, with spin–orbit coupling in the valence edge. It and the interface energy are means of the cell's two interfaces. The interface energy is against the bulk semiconductor and the strained contact, whose strain energy is the learned potential's, at the chemical potentials given, which are in the middle of any range that is left free, and against the pure element for any added atoms. That with no reservoir has each cell at the potentials that favour it least, of those that the two crystals allow. A relaxation has settled once its forces are under 0.12 eV/Å and the next step promises under 0.03 eV, or once they are under 0.35 eV/Å and two steps have gained under 0.03 eV.", "check_against_measurements": {"summary": "This method failed its comparison with measurements on such contacts. Against 47 published barriers of cleanly laid contacts on III–V crystals, nearly all pure metals and two on an antimony-covered face, it was 0.30 eV off (root mean square), and 0.19 eV too low on average. The difference between two contacts on one crystal was 0.22 eV off, which is worse than the 0.17 eV of predicting none, though the difference between two semiconductors under one metal did beat that. These compounds, the ordered alloys and interface energies are unchecked. So these values are this method's, and aren't known to be a real contact's.", "properties": {}}, "notes": ["every interface is clean and at 0 K; the search lets the outer 3 to 4 Å of each crystal mix, which for a reactive metal can take up most or all of the contact, as that may be only 11 Å thick", "the search is short and can miss the lowest arrangement, and the barriers have no image lowering or band bending", "the k-mesh is shifted to leave out the zone's centre, so states at a band's very edge aren't sampled; a negative barrier means that the Fermi level lies in the band, and its size is rough", "VASP supplied the band edges' small steps from the k-mesh to the true extrema, and the spin–orbit shift"], "caution": "Some of these results are doubtful; see the notes after them.", "electron_barrier_eV": 1.01, "hole_barrier_eV": 1.22, "hse06_band_gap_eV": 2.23, "interface_energy_J_per_m2": 0.33, "interface_energy_with_no_reservoir_J_per_m2": 1.06, "values_are": "means over the cells", "cells_without_a_result": 0, "barrier_standard_error_eV": 0.11, "barrier_standard_error_is": "from the difference between a cell's two interfaces", "chemical_potentials_against_the_elements_eV": {"Ga": -0.53, "P": -0.53, "Zr": -0.73, "Ru": -0.73}, "cells": [{"contact_face": "(110)", "contact_strains_percent": [2.4, -3.5], "area_angstrom2": 89.1, "formula": "Ga48P55Ru33Zr37", "electron_barrier_eV": 1.08, "hole_barrier_eV": 1.16, "interface_energy_J_per_m2": 0.48, "rough_electron_barriers_at_the_semiconductors_upper_and_lower_faces_from_the_field_in_its_middle_eV": [1.34, 0.81], "depth_of_the_deepest_atom_whose_bonding_differs_from_the_bulks_angstrom": 4.0, "k_mesh": [4, 2, 1], "largest_force_eV_per_angstrom": 0.114, "relaxation_settled": true, "thickest_mixed_layer_angstrom": 3.1, "contact_atoms": 70, "contact_atoms_over_3.6_angstrom_from_the_semiconductors": 29, "structure_from_the_learned_potential": {"lattice_angstrom": [[7.707, 0.0, 0.0], [0.0, 11.561, 0.0], [2.864, -0.816, 36.601]], "species": ["Zr", "Ru", "Ru", "Ru", "Zr", "Zr", "Zr", "Zr", "Ru", "Zr", "Ru", "Ru", "P", "Ru", "P", "Ru", "Zr", "Zr", "Zr", "Ru", "Zr", "Ru", "Zr", "Ru", "P", "P", "P", "P", "Zr", "Zr", "Ga", "Ga", "Ga", "Ga", "Ga", "Ga", "P", "P", "P", "P", "P", "P", "Ga", "Ga", "Ga", "Ga", "Ga", "Ga", "P", "P", "P", "P", "P", "P", "Ga", "Ga", "Ga", "Ga", "Ga", "Ga", "P", "P", "P", "P", "P", "P", "Ga", "Ga", "Ga", "Ga", "Ga", "Ga", "P", "P", "P", "P", "P", "P", "Ga", "Ga", "Ga", "Ga", "Ga", "Ga", "P", "P", "P", "P", "P", "P", "Ga", "Ga", "Ga", "Ga", "Ga", "Ga", "P", "P", "P", "P", "P", "P", "Ga", "Ga", "Ga", "Ga", "Ga", "Ga", "P", "P", "P", "P", "P", "P", "Ga", "Ga", "Ga", "Ga", "Ga", "Ga", "P", "Ru", "P", "Zr", "P", "Zr", "Ru", "Zr", "Zr", "Ru", "Zr", "Ru", "Zr", "P", "P", "P", "P", "Zr", "Zr", "Ru", "Ru", "Zr", "Ru", "Ru", "Ru", "Zr", "Zr", "Ru", "Zr", "Zr", "Zr", "Zr", "Zr", "Zr", "Zr", "Ru", "Ru", "Ru", "Ru", "Ru", "Ru", "Zr", "Zr", "Zr", "Zr", "Zr", "Zr", "Ru", "Ru", "Ru", "Ru", "Ru", "Ru"], "cartesian_positions_angstrom": [[2.509, 6.315, -14.396], [5.076, 7.28, -14.444], [2.583, 9.133, -14.394], [0.109, 11.147, -14.072], [2.659, 0.616, -14.245], [-0.0, 8.263, -14.417], [5.194, 4.441, -14.155], [5.144, 10.116, -13.999], [-0.018, 5.45, -14.193], [0.056, 2.52, -13.863], [2.624, 3.466, -14.087], [5.27, 1.527, -13.981], [3.774, 8.149, -12.57], [3.838, 5.784, -12.172], [4.129, 0.251, -12.083], [1.365, 7.468, -12.1], [6.22, 6.975, -11.977], [6.692, 0.455, -11.541], [1.41, 4.615, -11.822], [6.463, 4.074, -11.723], [2.012, 10.152, -11.866], [1.882, 1.345, -11.695], [4.133, 2.835, -11.431], [4.973, 9.684, -11.134], [7.193, 9.504, -12.122], [0.13, 2.51, -10.55], [7.725, 5.991, -10.142], [3.787, 5.131, -9.972], [3.41, 7.841, -9.967], [3.846, 11.443, -9.419], [5.701, 2.106, -9.077], [1.209, 9.711, -9.063], [2.125, 2.12, -9.128], [6.32, 9.628, -9.011], [5.774, 5.768, -8.739], [1.841, 5.671, -8.626], [1.9, 0.061, -7.583], [1.948, 7.782, -7.547], [5.76, 0.046, -7.558], [5.738, 7.772, -7.509], [5.854, 3.817, -7.464], [1.925, 3.741, -7.405], [3.826, 0.008, -6.119], [3.896, 3.845, -6.12], [3.848, 7.721, -6.105], [-0.008, 0.022, -6.145], [0.013, 3.833, -6.077], [-0.027, 7.702, -6.145], [3.854, 1.927, -4.769], [3.854, 5.781, -4.769], [3.854, 9.634, -4.769], [0.0, 1.927, -4.769], [0.0, 5.781, -4.769], [0.0, 9.634, -4.769], [5.781, 9.634, -3.406], [5.781, 1.927, -3.406], [5.781, 5.781, -3.406], [1.927, 9.634, -3.406], [1.927, 1.927, -3.406], [1.927, 5.781, -3.406], [5.781, 0.0, -2.044], [5.781, 3.854, -2.044], [5.781, 7.708, -2.044], [1.927, 0.0, -2.044], [1.927, 3.854, -2.044], [1.927, 7.708, -2.044], [0.0, 7.708, -0.681], [0.0, 0.0, -0.681], [0.0, 3.854, -0.681], [3.854, 7.708, -0.681], [3.854, 0.0, -0.681], [3.854, 3.854, -0.681], [0.0, 9.634, 0.681], [0.0, 1.927, 0.681], [0.0, 5.781, 0.681], [3.854, 9.634, 0.681], [3.854, 1.927, 0.681], [3.854, 5.781, 0.681], [1.927, 5.781, 2.044], [1.927, 9.634, 2.044], [1.927, 1.927, 2.044], [5.781, 5.781, 2.044], [5.781, 9.634, 2.044], [5.781, 1.927, 2.044], [1.927, 7.708, 3.406], [1.927, 0.0, 3.406], [1.927, 3.854, 3.406], [5.781, 7.708, 3.406], [5.781, 0.0, 3.406], [5.781, 3.854, 3.406], [3.854, 3.854, 4.769], [3.854, 7.708, 4.769], [3.854, 0.0, 4.769], [7.708, 3.854, 4.769], [7.708, 7.708, 4.769], [7.708, 0.0, 4.769], [3.924, 5.784, 6.162], [3.891, 9.65, 6.133], [3.801, 1.91, 6.149], [7.702, 5.749, 6.114], [7.703, 9.664, 6.138], [7.691, 1.925, 6.106], [1.938, 5.623, 7.404], [1.957, 9.682, 7.449], [5.772, 1.949, 7.443], [1.848, 1.871, 7.527], [5.792, 9.696, 7.546], [5.867, 5.806, 7.606], [1.853, 7.62, 8.613], [5.713, 3.799, 8.885], [5.959, 7.807, 8.946], [1.938, 3.792, 8.891], [1.817, 11.507, 8.95], [5.761, 0.147, 8.954], [3.817, 7.501, 9.739], [7.668, 3.736, 10.159], [7.653, 10.775, 10.315], [3.71, 0.238, 10.348], [3.78, 3.518, 10.429], [0.674, 7.941, 10.533], [4.044, 9.474, 10.964], [6.274, 8.814, 11.224], [4.402, 5.774, 11.214], [6.285, 1.482, 11.461], [1.384, 6.003, 12.459], [6.339, 6.088, 12.818], [7.412, 10.893, 12.826], [3.593, 7.662, 12.902], [0.531, 3.691, 12.842], [0.635, 8.055, 13.028], [3.437, 1.987, 12.942], [3.332, 4.687, 13.028], [4.647, 10.862, 13.028], [0.904, 1.252, 13.071], [5.642, 3.528, 13.243], [6.189, 8.882, 13.54], [2.167, 9.662, 13.602], [6.582, 1.558, 14.963], [1.598, 5.653, 15.167], [1.609, 2.662, 15.285], [6.755, 4.531, 15.342], [1.571, 11.4, 15.312], [4.207, 6.458, 15.441], [4.113, 0.717, 15.488], [6.672, 10.296, 15.532], [4.17, 3.636, 15.486], [4.14, 9.338, 15.561], [1.614, 8.463, 15.624], [6.766, 7.427, 15.584], [0.263, 3.521, 17.558], [0.345, 9.486, 17.799], [5.42, 5.444, 17.765], [2.831, 1.647, 17.754], [5.469, 11.389, 17.711], [2.852, 7.397, 17.752], [2.829, 4.505, 17.682], [2.883, 10.383, 17.796], [0.299, 6.426, 17.708], [5.42, 2.605, 17.716], [0.304, 0.737, 17.689], [5.44, 8.407, 17.77], [6.771, 1.704, 20.072], [6.743, 7.468, 19.956], [4.111, 3.489, 20.104], [1.606, 11.333, 20.248], [4.17, 9.434, 20.016], [1.549, 5.42, 19.956], [1.589, 2.593, 20.13], [1.589, 8.434, 20.071], [6.706, 4.484, 20.002], [4.164, 0.726, 20.154], [6.76, 10.368, 20.12], [4.127, 6.433, 19.975]]}, "structure_relaxed_in_r2scan": {"lattice_angstrom": [[7.707, 0.0, 0.0], [0.0, 11.561, 0.0], [2.901, -0.803, 36.604]], "species": ["Zr", "Ru", "Ru", "Ru", "Zr", "Zr", "Zr", "Zr", "Ru", "Zr", "Ru", "Ru", "P", "Ru", "P", "Ru", "Zr", "Zr", "Zr", "Ru", "Zr", "Ru", "Zr", "Ru", "P", "P", "P", "P", "Zr", "Zr", "Ga", "Ga", "Ga", "Ga", "Ga", "Ga", "P", "P", "P", "P", "P", "P", "Ga", "Ga", "Ga", "Ga", "Ga", "Ga", "P", "P", "P", "P", "P", "P", "Ga", "Ga", "Ga", "Ga", "Ga", "Ga", "P", "P", "P", "P", "P", "P", "Ga", "Ga", "Ga", "Ga", "Ga", "Ga", "P", "P", "P", "P", "P", "P", "Ga", "Ga", "Ga", "Ga", "Ga", "Ga", "P", "P", "P", "P", "P", "P", "Ga", "Ga", "Ga", "Ga", "Ga", "Ga", "P", "P", "P", "P", "P", "P", "Ga", "Ga", "Ga", "Ga", "Ga", "Ga", "P", "P", "P", "P", "P", "P", "Ga", "Ga", "Ga", "Ga", "Ga", "Ga", "P", "Ru", "P", "Zr", "P", "Zr", "Ru", "Zr", "Zr", "Ru", "Zr", "Ru", "Zr", "P", "P", "P", "P", "Zr", "Zr", "Ru", "Ru", "Zr", "Ru", "Ru", "Ru", "Zr", "Zr", "Ru", "Zr", "Zr", "Zr", "Zr", "Zr", "Zr", "Zr", "Ru", "Ru", "Ru", "Ru", "Ru", "Ru", "Zr", "Zr", "Zr", "Zr", "Zr", "Zr", "Ru", "Ru", "Ru", "Ru", "Ru", "Ru"], "cartesian_positions_angstrom": [[2.49, 6.284, -14.392], [5.07, 7.248, -14.448], [2.567, 9.115, -14.401], [0.087, 11.106, -14.122], [2.604, 0.589, -14.264], [-0.014, 8.239, -14.414], [5.151, 4.401, -14.178], [5.116, 10.077, -13.986], [-0.035, 5.397, -14.209], [0.01, 2.49, -13.917], [2.588, 3.448, -14.135], [5.215, 1.516, -14.052], [3.71, 8.116, -12.567], [3.858, 5.774, -12.18], [4.134, 0.231, -12.119], [1.338, 7.425, -12.119], [6.168, 7.029, -11.964], [6.677, 0.49, -11.538], [1.404, 4.566, -11.866], [6.457, 4.043, -11.729], [2.01, 10.137, -11.861], [1.929, 1.345, -11.674], [4.156, 2.829, -11.443], [4.983, 9.678, -11.135], [7.18, 9.543, -12.138], [0.167, 2.494, -10.578], [7.727, 5.997, -10.2], [3.766, 5.088, -9.992], [3.465, 7.836, -9.939], [3.846, 11.493, -9.459], [5.718, 2.129, -9.113], [1.249, 9.742, -9.069], [2.175, 2.156, -9.135], [6.339, 9.634, -9.014], [5.76, 5.792, -8.769], [1.817, 5.69, -8.669], [1.91, 0.06, -7.57], [1.923, 7.802, -7.554], [5.755, 0.056, -7.56], [5.755, 7.784, -7.508], [5.852, 3.835, -7.486], [1.918, 3.772, -7.413], [3.829, 0.004, -6.134], [3.894, 3.848, -6.131], [3.844, 7.725, -6.126], [-0.008, 0.023, -6.159], [0.006, 3.83, -6.086], [-0.024, 7.699, -6.138], [3.854, 1.927, -4.769], [3.854, 5.781, -4.769], [3.854, 9.634, -4.769], [0.0, 1.927, -4.769], [0.0, 5.781, -4.769], [0.0, 9.634, -4.769], [5.781, 9.634, -3.406], [5.781, 1.927, -3.406], [5.781, 5.781, -3.406], [1.927, 9.634, -3.406], [1.927, 1.927, -3.406], [1.927, 5.781, -3.406], [5.781, 0.0, -2.044], [5.781, 3.854, -2.044], [5.781, 7.708, -2.044], [1.927, 0.0, -2.044], [1.927, 3.854, -2.044], [1.927, 7.708, -2.044], [0.0, 7.708, -0.681], [0.0, 0.0, -0.681], [0.0, 3.854, -0.681], [3.854, 7.708, -0.681], [3.854, 0.0, -0.681], [3.854, 3.854, -0.681], [0.0, 9.634, 0.681], [0.0, 1.927, 0.681], [0.0, 5.781, 0.681], [3.854, 9.634, 0.681], [3.854, 1.927, 0.681], [3.854, 5.781, 0.681], [1.927, 5.781, 2.044], [1.927, 9.634, 2.044], [1.927, 1.927, 2.044], [5.781, 5.781, 2.044], [5.781, 9.634, 2.044], [5.781, 1.927, 2.044], [1.927, 7.708, 3.406], [1.927, 0.0, 3.406], [1.927, 3.854, 3.406], [5.781, 7.708, 3.406], [5.781, 0.0, 3.406], [5.781, 3.854, 3.406], [3.854, 3.854, 4.769], [3.854, 7.708, 4.769], [3.854, 0.0, 4.769], [7.708, 3.854, 4.769], [7.708, 7.708, 4.769], [7.708, 0.0, 4.769], [3.912, 5.785, 6.154], [3.865, 9.651, 6.129], [3.793, 1.913, 6.148], [7.684, 5.751, 6.11], [7.686, 9.667, 6.14], [7.688, 1.925, 6.117], [1.92, 5.625, 7.398], [1.934, 9.689, 7.47], [5.76, 1.948, 7.456], [1.846, 1.861, 7.555], [5.762, 9.707, 7.549], [5.845, 5.826, 7.604], [1.848, 7.613, 8.617], [5.703, 3.813, 8.88], [5.975, 7.828, 8.926], [1.93, 3.806, 8.893], [1.804, 11.505, 8.984], [5.729, 0.146, 8.956], [3.835, 7.54, 9.713], [7.658, 3.771, 10.175], [7.602, 10.767, 10.349], [3.707, 0.28, 10.365], [3.786, 3.535, 10.422], [0.696, 7.928, 10.562], [4.097, 9.5, 10.952], [6.304, 8.754, 11.242], [4.502, 5.814, 11.178], [6.268, 1.535, 11.449], [1.49, 6.003, 12.472], [6.432, 6.094, 12.796], [7.283, 10.972, 12.842], [3.668, 7.667, 12.866], [0.596, 3.694, 12.834], [0.679, 8.01, 13.087], [3.456, 2.027, 12.924], [3.43, 4.719, 12.986], [4.626, 10.918, 13.044], [0.956, 1.239, 13.068], [5.694, 3.55, 13.273], [6.201, 8.9, 13.532], [2.249, 9.606, 13.631], [6.588, 1.545, 14.938], [1.605, 5.64, 15.157], [1.607, 2.645, 15.328], [6.767, 4.548, 15.375], [1.596, 11.398, 15.255], [4.25, 6.458, 15.45], [4.122, 0.732, 15.518], [6.693, 10.266, 15.557], [4.162, 3.636, 15.495], [4.173, 9.308, 15.563], [1.626, 8.451, 15.651], [6.787, 7.396, 15.565], [0.273, 3.508, 17.554], [0.357, 9.458, 17.788], [5.441, 5.438, 17.763], [2.834, 1.619, 17.755], [5.478, 11.368, 17.699], [2.868, 7.383, 17.728], [2.848, 4.485, 17.716], [2.897, 10.361, 17.805], [0.32, 6.41, 17.733], [5.428, 2.592, 17.754], [0.31, 0.717, 17.716], [5.462, 8.386, 17.789], [6.761, 1.678, 20.046], [6.754, 7.438, 19.969], [4.128, 3.486, 20.092], [1.602, 11.296, 20.231], [4.171, 9.417, 19.996], [1.582, 5.412, 19.959], [1.596, 2.572, 20.133], [1.596, 8.411, 20.052], [6.726, 4.479, 20.005], [4.162, 0.698, 20.142], [6.755, 10.331, 20.102], [4.144, 6.433, 19.973]]}}, {"contact_face": "(100)", "contact_strains_percent": [5.8, 5.8], "area_angstrom2": 59.4, "formula": "Ga32P38Ru20Zr26", "electron_barrier_eV": 1.07, "hole_barrier_eV": 1.17, "interface_energy_J_per_m2": -0.41, "rough_electron_barriers_at_the_semiconductors_upper_and_lower_faces_from_the_field_in_its_middle_eV": [1.34, 0.8], "depth_of_the_deepest_atom_whose_bonding_differs_from_the_bulks_angstrom": 4.1, "k_mesh": [4, 4, 1], "largest_force_eV_per_angstrom": 0.067, "relaxation_settled": true, "thickest_mixed_layer_angstrom": 2.2, "contact_atoms": 46, "contact_atoms_over_3.6_angstrom_from_the_semiconductors": 25, "structure_from_the_learned_potential": {"lattice_angstrom": [[7.707, 0.0, 0.0], [0.0, 7.707, 0.0], [0.545, -3.563, 37.9]], "species": ["Zr", "Zr", "Zr", "Zr", "Zr", "Ru", "Ru", "Ru", "Ru", "Ru", "Zr", "Zr", "Zr", "Zr", "Zr", "P", "P", "P", "P", "P", "Zr", "Ga", "Ga", "Ga", "Ga", "P", "P", "P", "P", "Ga", "Ga", "Ga", "Ga", "P", "P", "P", "P", "Ga", "Ga", "Ga", "Ga", "P", "P", "P", "P", "Ga", "Ga", "Ga", "Ga", "P", "P", "P", "P", "Ga", "Ga", "Ga", "Ga", "P", "P", "P", "P", "Ga", "Ga", "Ga", "Ga", "P", "P", "P", "P", "Ga", "Ga", "Ga", "Ga", "P", "P", "P", "P", "Ga", "Ga", "Ga", "Ga", "P", "P", "P", "P", "P", "Zr", "Zr", "Zr", "Zr", "Zr", "Ru", "Ru", "Ru", "Ru", "Ru", "Zr", "Zr", "Zr", "Zr", "Zr", "Ru", "Ru", "Ru", "Ru", "Ru", "Zr", "Zr", "Zr", "Zr", "Zr", "Ru", "Ru", "Ru", "Ru", "Ru"], "cartesian_positions_angstrom": [[0.229, 3.945, -15.217], [6.396, 7.033, -15.2], [1.774, 0.86, -15.18], [4.852, 2.406, -15.178], [3.311, 5.489, -15.178], [4.077, 0.085, -13.637], [5.604, 4.741, -13.624], [2.54, 3.167, -13.619], [7.173, 1.612, -13.597], [1.013, 6.264, -13.572], [0.237, 3.923, -12.016], [6.406, 7.037, -11.964], [4.844, 2.412, -11.868], [1.788, 0.855, -11.878], [3.359, 5.503, -11.839], [4.11, 0.115, -11.121], [5.7, 4.713, -11.086], [2.534, 3.201, -11.096], [1.026, 6.182, -10.928], [7.152, 1.662, -10.937], [0.138, 7.674, -9.078], [5.406, 2.125, -9.094], [1.672, 2.116, -9.084], [5.049, 5.757, -8.942], [2.465, 5.741, -8.829], [5.701, 0.079, -7.642], [5.764, 3.922, -7.552], [1.922, 3.863, -7.526], [2.034, -0.006, -7.434], [3.872, 3.836, -6.154], [3.912, 0.007, -6.057], [-0.024, 3.875, -6.164], [-0.0, -0.01, -6.083], [3.854, 5.781, -4.769], [3.854, 1.927, -4.769], [0.0, 5.781, -4.769], [0.0, 1.927, -4.769], [5.781, 1.927, -3.406], [5.781, 5.781, -3.406], [1.927, 1.927, -3.406], [1.927, 5.781, -3.406], [5.781, 3.854, -2.044], [5.781, 0.0, -2.044], [1.927, 3.854, -2.044], [1.927, 0.0, -2.044], [0.0, 0.0, -0.681], [0.0, 3.854, -0.681], [3.854, 0.0, -0.681], [3.854, 3.854, -0.681], [0.0, 1.927, 0.681], [0.0, 5.781, 0.681], [3.854, 1.927, 0.681], [3.854, 5.781, 0.681], [1.927, 5.781, 2.044], [1.927, 1.927, 2.044], [5.781, 5.781, 2.044], [5.781, 1.927, 2.044], [1.927, 0.0, 3.406], [1.927, 3.854, 3.406], [5.781, 0.0, 3.406], [5.781, 3.854, 3.406], [3.854, 3.854, 4.769], [3.854, 0.0, 4.769], [7.708, 3.854, 4.769], [7.708, 0.0, 4.769], [3.85, 5.78, 6.137], [3.854, 1.926, 6.15], [7.707, 5.78, 6.159], [7.706, 1.926, 6.097], [1.885, 1.961, 7.472], [5.824, 1.895, 7.475], [5.759, 5.759, 7.51], [1.945, 5.805, 7.516], [5.819, 3.81, 8.845], [1.883, 0.05, 8.848], [5.761, 7.683, 8.902], [1.944, 3.876, 8.904], [3.81, 0.621, 10.09], [3.897, 3.235, 10.094], [0.026, 3.848, 10.3], [7.674, 7.7, 10.304], [0.017, 5.779, 11.928], [4.645, 4.297, 12.155], [3.095, 7.263, 12.16], [6.235, 1.169, 12.216], [1.505, 2.683, 12.225], [3.871, 1.925, 12.851], [6.935, 3.481, 13.046], [0.803, 0.371, 13.05], [2.306, 5.004, 13.052], [5.433, 6.555, 13.056], [0.014, 5.776, 14.676], [4.587, 4.232, 14.702], [3.146, 7.325, 14.705], [6.171, 1.152, 14.731], [1.568, 2.692, 14.735], [3.868, 1.924, 16.259], [6.942, 3.459, 16.295], [0.791, 0.387, 16.297], [2.327, 5.004, 16.31], [5.406, 6.549, 16.311], [3.097, 7.315, 17.88], [0.011, 5.774, 17.877], [4.633, 4.232, 17.874], [1.552, 2.689, 17.894], [6.179, 1.152, 17.89], [0.783, 0.385, 19.494], [5.406, 6.549, 19.508], [2.328, 5.006, 19.508], [6.946, 3.463, 19.497], [3.868, 1.924, 19.496], [3.092, 7.316, 21.114], [0.009, 5.778, 21.112], [4.632, 4.235, 21.103], [1.548, 2.69, 21.125], [6.172, 1.151, 21.116]]}, "structure_relaxed_in_r2scan": {"lattice_angstrom": [[7.707, 0.0, 0.0], [0.0, 7.707, 0.0], [0.709, -3.473, 37.836]], "species": ["Zr", "Zr", "Zr", "Zr", "Zr", "Ru", "Ru", "Ru", "Ru", "Ru", "Zr", "Zr", "Zr", "Zr", "Zr", "P", "P", "P", "P", "P", "Zr", "Ga", "Ga", "Ga", "Ga", "P", "P", "P", "P", "Ga", "Ga", "Ga", "Ga", "P", "P", "P", "P", "Ga", "Ga", "Ga", "Ga", "P", "P", "P", "P", "Ga", "Ga", "Ga", "Ga", "P", "P", "P", "P", "Ga", "Ga", "Ga", "Ga", "P", "P", "P", "P", "Ga", "Ga", "Ga", "Ga", "P", "P", "P", "P", "Ga", "Ga", "Ga", "Ga", "P", "P", "P", "P", "Ga", "Ga", "Ga", "Ga", "P", "P", "P", "P", "P", "Zr", "Zr", "Zr", "Zr", "Zr", "Ru", "Ru", "Ru", "Ru", "Ru", "Zr", "Zr", "Zr", "Zr", "Zr", "Ru", "Ru", "Ru", "Ru", "Ru", "Zr", "Zr", "Zr", "Zr", "Zr", "Ru", "Ru", "Ru", "Ru", "Ru"], "cartesian_positions_angstrom": [[0.062, 3.856, -15.236], [6.23, 6.942, -15.139], [1.599, 0.763, -15.125], [4.678, 2.31, -15.179], [3.155, 5.399, -15.178], [3.913, -0.002, -13.747], [5.462, 4.615, -13.735], [2.362, 3.095, -13.756], [6.992, 1.539, -13.635], [0.829, 6.165, -13.616], [0.046, 3.866, -12.02], [6.242, 6.924, -11.849], [4.65, 2.324, -11.926], [1.564, 0.784, -11.844], [3.161, 5.408, -11.902], [3.907, 0.016, -11.302], [5.474, 4.599, -11.247], [2.334, 3.12, -11.287], [0.878, 6.076, -10.831], [6.93, 1.653, -10.87], [0.02, 7.727, -9.11], [5.194, 2.087, -8.886], [2.495, 1.787, -9.127], [5.236, 5.946, -9.123], [2.54, 5.643, -8.871], [5.737, 0.162, -7.463], [5.753, 4.011, -7.624], [1.955, 3.71, -7.623], [1.974, -0.147, -7.44], [3.856, 3.854, -6.192], [3.861, 0.001, -6.054], [-0.004, 3.854, -6.245], [-0.002, -0.001, -6.048], [3.854, 5.781, -4.769], [3.854, 1.927, -4.769], [0.0, 5.781, -4.769], [0.0, 1.927, -4.769], [5.781, 1.927, -3.406], [5.781, 5.781, -3.406], [1.927, 1.927, -3.406], [1.927, 5.781, -3.406], [5.781, 3.854, -2.044], [5.781, 0.0, -2.044], [1.927, 3.854, -2.044], [1.927, 0.0, -2.044], [0.0, 0.0, -0.681], [0.0, 3.854, -0.681], [3.854, 0.0, -0.681], [3.854, 3.854, -0.681], [0.0, 1.927, 0.681], [0.0, 5.781, 0.681], [3.854, 1.927, 0.681], [3.854, 5.781, 0.681], [1.927, 5.781, 2.044], [1.927, 1.927, 2.044], [5.781, 5.781, 2.044], [5.781, 1.927, 2.044], [1.927, 0.0, 3.406], [1.927, 3.854, 3.406], [5.781, 0.0, 3.406], [5.781, 3.854, 3.406], [3.854, 3.854, 4.769], [3.854, 0.0, 4.769], [7.708, 3.854, 4.769], [7.708, 0.0, 4.769], [3.853, 5.781, 6.125], [3.854, 1.927, 6.143], [7.708, 5.781, 6.162], [7.708, 1.927, 6.102], [1.892, 1.965, 7.484], [5.815, 1.889, 7.484], [5.753, 5.804, 7.522], [1.954, 5.756, 7.524], [5.732, 3.83, 8.801], [1.976, 0.024, 8.802], [5.857, 7.704, 8.962], [1.85, 3.855, 8.963], [3.866, 0.612, 10.12], [3.842, 3.244, 10.12], [-0.158, 3.738, 10.334], [7.864, 7.817, 10.332], [0.004, 5.78, 12.008], [4.613, 4.276, 12.192], [3.098, 7.286, 12.192], [6.194, 1.153, 12.355], [1.521, 2.702, 12.376], [3.859, 1.926, 12.924], [6.927, 3.483, 13.034], [0.783, 0.368, 13.032], [2.287, 5.026, 13.106], [5.428, 6.539, 13.096], [0.003, 5.781, 14.771], [4.582, 4.241, 14.784], [3.134, 7.318, 14.784], [6.12, 1.127, 14.847], [1.592, 2.727, 14.861], [3.858, 1.926, 16.264], [6.928, 3.457, 16.254], [0.782, 0.392, 16.236], [2.319, 5.01, 16.333], [5.396, 6.549, 16.319], [3.089, 7.315, 17.89], [0.002, 5.777, 17.894], [4.624, 4.24, 17.892], [1.54, 2.697, 17.93], [6.175, 1.153, 17.911], [0.771, 0.385, 19.427], [5.396, 6.55, 19.485], [2.323, 5.005, 19.51], [6.934, 3.456, 19.472], [3.859, 1.922, 19.467], [3.084, 7.309, 21.022], [0.002, 5.783, 21.057], [4.625, 4.234, 21.026], [1.543, 2.688, 21.073], [6.17, 1.16, 21.037]]}}, {"contact_face": "(111)", "contact_strains_percent": [0.3, -3.5], "area_angstrom2": 89.1, "formula": "Ga48P54Ru30Zr38", "electron_barrier_eV": 0.88, "hole_barrier_eV": 1.35, "interface_energy_J_per_m2": 0.59, "rough_electron_barriers_at_the_semiconductors_upper_and_lower_faces_from_the_field_in_its_middle_eV": [0.94, 0.83], "depth_of_the_deepest_atom_whose_bonding_differs_from_the_bulks_angstrom": 4.1, "k_mesh": [4, 2, 1], "largest_force_eV_per_angstrom": 0.099, "relaxation_settled": true, "thickest_mixed_layer_angstrom": 1.9, "contact_atoms": 68, "contact_atoms_over_3.6_angstrom_from_the_semiconductors": 37, "structure_from_the_learned_potential": {"lattice_angstrom": [[-7.707, 0.0, 0.0], [-3.854, -11.561, 0.0], [-1.273, 5.933, 36.672]], "species": ["Ru", "Ru", "Ru", "Ru", "Ru", "Zr", "Zr", "Zr", "Zr", "Zr", "Ru", "Ru", "Ru", "Ru", "Ru", "Zr", "Zr", "Zr", "Zr", "Zr", "P", "P", "P", "P", "P", "P", "Zr", "Zr", "Ga", "Ga", "Ga", "Ga", "Ga", "Ga", "P", "P", "P", "P", "P", "P", "Ga", "Ga", "Ga", "Ga", "Ga", "Ga", "P", "P", "P", "P", "P", "P", "Ga", "Ga", "Ga", "Ga", "Ga", "Ga", "P", "P", "P", "P", "P", "P", "Ga", "Ga", "Ga", "Ga", "Ga", "Ga", "P", "P", "P", "P", "P", "P", "Ga", "Ga", "Ga", "Ga", "Ga", "Ga", "P", "P", "P", "P", "P", "P", "Ga", "Ga", "Ga", "Ga", "Ga", "Ga", "P", "P", "P", "P", "P", "P", "Ga", "Ga", "Ga", "Ga", "Ga", "Ga", "P", "P", "P", "P", "P", "P", "Ga", "Ga", "Ga", "Ga", "Ga", "Ga", "P", "P", "P", "Zr", "Zr", "P", "P", "Zr", "Zr", "Zr", "Zr", "P", "Ru", "Ru", "Ru", "Ru", "Ru", "Zr", "Zr", "Zr", "Zr", "Zr", "Ru", "Ru", "Ru", "Ru", "Ru", "Zr", "Zr", "Zr", "Zr", "Zr", "Ru", "Ru", "Ru", "Ru", "Ru", "Zr", "Zr", "Zr", "Zr", "Zr", "Ru", "Ru", "Ru", "Ru", "Ru", "Zr", "Zr", "Zr", "Zr", "Zr"], "cartesian_positions_angstrom": [[-9.383, -7.254, -14.836], [-5.576, -4.906, -14.802], [-1.664, -2.633, -14.799], [-5.507, -9.565, -14.803], [-5.485, -0.32, -14.776], [-2.868, -0.33, -13.864], [-10.66, -9.59, -13.876], [-3.07, -4.898, -13.834], [-6.789, -2.615, -13.833], [-6.833, -7.188, -13.758], [-4.219, -7.222, -13.12], [-8.245, -5.004, -13.055], [-8.085, -9.508, -13.062], [-4.198, -2.617, -12.959], [-0.356, -0.393, -12.898], [-9.615, -7.33, -11.952], [-5.736, -9.562, -11.736], [-1.701, -2.717, -11.742], [-5.138, -0.269, -11.739], [-6.004, -4.546, -11.543], [-11.019, -10.278, -11.427], [-7.053, -1.938, -11.194], [-5.316, -7.05, -11.174], [-8.577, -5.129, -10.666], [-8.205, -9.328, -10.624], [-4.095, -2.762, -10.562], [-0.251, -0.17, -9.58], [-7.255, -7.152, -9.587], [-10.03, -9.579, -8.938], [-5.58, -9.585, -8.892], [-2.15, -2.149, -8.984], [-5.679, -2.016, -8.956], [-4.849, -5.67, -8.93], [-2.384, -5.699, -8.799], [-5.85, -0.027, -7.586], [-9.51, -7.692, -7.557], [-2.014, -0.037, -7.508], [-5.76, -3.884, -7.524], [-5.706, -7.662, -7.487], [-1.963, -3.862, -7.414], [-7.653, -7.698, -6.08], [-7.688, -3.855, -6.144], [-3.741, -7.696, -6.114], [-3.883, -3.834, -6.093], [-3.927, -0.01, -6.13], [-7.758, -0.025, -6.108], [-7.708, -5.781, -4.769], [-7.708, -1.927, -4.769], [-3.854, -5.781, -4.769], [-3.854, -1.927, -4.769], [-7.708, -9.634, -4.769], [-3.854, -9.634, -4.769], [-5.781, -9.634, -3.406], [-5.781, -5.781, -3.406], [-9.634, -9.634, -3.406], [-1.927, -5.781, -3.406], [-1.927, -1.927, -3.406], [-5.781, -1.927, -3.406], [-5.781, -7.708, -2.044], [-5.781, -3.854, -2.044], [-9.634, -7.708, -2.044], [-1.927, -3.854, -2.044], [-1.927, 0.0, -2.044], [-5.781, 0.0, -2.044], [-3.854, -11.561, -0.681], [-3.854, -7.708, -0.681], [-7.708, -11.561, -0.681], [-7.708, -7.708, -0.681], [-7.708, -3.854, -0.681], [-3.854, -3.854, -0.681], [-3.854, -9.634, 0.681], [-3.854, -5.781, 0.681], [-7.708, -9.634, 0.681], [-7.708, -5.781, 0.681], [-7.708, -1.927, 0.681], [-3.854, -1.927, 0.681], [-5.781, -1.927, 2.044], [-9.634, -9.634, 2.044], [-1.927, -1.927, 2.044], [-5.781, -9.634, 2.044], [-5.781, -5.781, 2.044], [-9.634, -5.781, 2.044], [-5.781, 0.0, 3.406], [-9.634, -7.708, 3.406], [-1.927, 0.0, 3.406], [-5.781, -7.708, 3.406], [-5.781, -3.854, 3.406], [-1.927, -3.854, 3.406], [-3.854, -3.854, 4.769], [-7.708, -11.561, 4.769], [-7.708, -3.854, 4.769], [-3.854, -11.561, 4.769], [-3.854, -7.708, 4.769], [-7.708, -7.708, 4.769], [-3.841, -1.933, 6.158], [-7.622, -9.63, 6.133], [-7.78, -1.92, 6.098], [-3.814, -9.646, 6.148], [-3.857, -5.782, 6.16], [-7.757, -5.779, 6.137], [-5.86, -1.935, 7.373], [-5.824, -5.84, 7.45], [-9.549, -9.647, 7.448], [-9.649, -5.84, 7.557], [-1.909, -1.923, 7.57], [-5.716, -9.602, 7.548], [-6.02, -3.863, 8.73], [-5.594, -0.074, 8.761], [-9.647, -7.797, 8.893], [-5.774, -7.668, 8.918], [-2.044, -3.853, 8.974], [-5.679, -11.519, 8.974], [-4.222, -3.379, 10.028], [-7.398, 0.148, 10.145], [-3.843, -0.708, 10.264], [-7.771, -4.077, 10.315], [-3.835, -7.326, 10.277], [-7.753, -7.861, 10.284], [-7.598, -1.538, 11.846], [-8.168, -10.165, 11.767], [-8.164, -6.02, 11.791], [-2.292, -2.85, 11.865], [-5.738, -11.224, 11.892], [-4.45, -8.806, 12.054], [-4.475, -4.561, 12.114], [-2.87, -6.387, 12.862], [-6.801, -8.179, 13.034], [-10.473, -10.564, 12.989], [-6.797, -3.764, 12.979], [-2.997, -1.261, 13.741], [-8.15, -1.297, 14.139], [-4.061, -3.46, 14.179], [-7.908, -10.642, 14.171], [-8.003, -5.964, 14.175], [-4.136, -8.29, 14.291], [-5.497, -1.33, 14.999], [-5.386, -5.93, 15.001], [-1.597, -3.676, 15.037], [-9.276, -8.274, 15.124], [-5.4, -10.543, 15.106], [-6.741, -3.633, 15.951], [-10.57, -10.59, 15.999], [-2.877, -5.953, 16.002], [-6.734, -8.247, 16.01], [-2.874, -1.298, 16.072], [-4.179, -8.23, 17.058], [-8.008, -5.933, 17.008], [-4.187, -3.632, 17.002], [-8.006, -1.336, 17.02], [-8.043, -10.569, 17.041], [-5.462, -5.934, 17.94], [-1.612, -3.627, 17.945], [-5.462, -1.33, 17.95], [-5.473, -10.572, 17.966], [-9.325, -8.25, 17.963], [-10.638, -10.566, 18.954], [-6.766, -8.242, 18.953], [-2.897, -5.922, 18.938], [-6.751, -3.64, 18.946], [-2.907, -1.323, 18.974], [-4.21, -8.24, 19.926], [-8.041, -5.942, 19.923], [-4.197, -3.641, 19.91], [-8.059, -1.319, 19.936], [-8.086, -10.555, 19.932], [-5.521, -1.311, 20.852], [-5.527, -10.562, 20.882], [-9.357, -8.236, 20.867], [-5.464, -5.952, 20.896], [-1.612, -3.616, 20.868]]}, "structure_relaxed_in_r2scan": {"lattice_angstrom": [[-7.707, 0.0, 0.0], [-3.854, -11.561, 0.0], [-1.215, 5.967, 36.666]], "species": ["Ru", "Ru", "Ru", "Ru", "Ru", "Zr", "Zr", "Zr", "Zr", "Zr", "Ru", "Ru", "Ru", "Ru", "Ru", "Zr", "Zr", "Zr", "Zr", "Zr", "P", "P", "P", "P", "P", "P", "Zr", "Zr", "Ga", "Ga", "Ga", "Ga", "Ga", "Ga", "P", "P", "P", "P", "P", "P", "Ga", "Ga", "Ga", "Ga", "Ga", "Ga", "P", "P", "P", "P", "P", "P", "Ga", "Ga", "Ga", "Ga", "Ga", "Ga", "P", "P", "P", "P", "P", "P", "Ga", "Ga", "Ga", "Ga", "Ga", "Ga", "P", "P", "P", "P", "P", "P", "Ga", "Ga", "Ga", "Ga", "Ga", "Ga", "P", "P", "P", "P", "P", "P", "Ga", "Ga", "Ga", "Ga", "Ga", "Ga", "P", "P", "P", "P", "P", "P", "Ga", "Ga", "Ga", "Ga", "Ga", "Ga", "P", "P", "P", "P", "P", "P", "Ga", "Ga", "Ga", "Ga", "Ga", "Ga", "P", "P", "P", "Zr", "Zr", "P", "P", "Zr", "Zr", "Zr", "Zr", "P", "Ru", "Ru", "Ru", "Ru", "Ru", "Zr", "Zr", "Zr", "Zr", "Zr", "Ru", "Ru", "Ru", "Ru", "Ru", "Zr", "Zr", "Zr", "Zr", "Zr", "Ru", "Ru", "Ru", "Ru", "Ru", "Zr", "Zr", "Zr", "Zr", "Zr", "Ru", "Ru", "Ru", "Ru", "Ru", "Zr", "Zr", "Zr", "Zr", "Zr"], "cartesian_positions_angstrom": [[-9.407, -7.245, -14.901], [-5.608, -4.904, -14.875], [-1.691, -2.632, -14.874], [-5.558, -9.551, -14.893], [-5.506, -0.316, -14.856], [-2.897, -0.308, -13.884], [-10.72, -9.596, -13.912], [-3.086, -4.893, -13.884], [-6.827, -2.606, -13.86], [-6.847, -7.213, -13.792], [-4.167, -7.201, -13.177], [-8.273, -5.036, -13.072], [-8.107, -9.497, -13.073], [-4.186, -2.598, -12.994], [-0.418, -0.469, -12.913], [-9.602, -7.335, -12.011], [-5.799, -9.577, -11.694], [-1.761, -2.716, -11.762], [-5.135, -0.287, -11.741], [-6.002, -4.552, -11.63], [-11.071, -10.324, -11.504], [-7.068, -1.994, -11.216], [-5.349, -7.047, -11.276], [-8.568, -5.152, -10.69], [-8.279, -9.286, -10.663], [-4.165, -2.815, -10.582], [-0.349, -0.224, -9.686], [-7.223, -7.131, -9.657], [-10.112, -9.614, -8.931], [-5.491, -9.546, -8.856], [-2.172, -2.181, -9.021], [-5.753, -2.011, -8.955], [-4.877, -5.664, -8.962], [-2.409, -5.687, -8.83], [-5.786, -0.024, -7.58], [-9.551, -7.705, -7.581], [-1.946, -0.05, -7.511], [-5.778, -3.887, -7.532], [-5.703, -7.64, -7.48], [-1.976, -3.859, -7.415], [-7.67, -7.705, -6.119], [-7.7, -3.858, -6.149], [-3.746, -7.693, -6.118], [-3.901, -3.832, -6.102], [-3.867, -0.007, -6.156], [-7.711, -0.03, -6.141], [-7.708, -5.781, -4.769], [-7.708, -1.927, -4.769], [-3.854, -5.781, -4.769], [-3.854, -1.927, -4.769], [-7.708, -9.634, -4.769], [-3.854, -9.634, -4.769], [-5.781, -9.634, -3.406], [-5.781, -5.781, -3.406], [-9.634, -9.634, -3.406], [-1.927, -5.781, -3.406], [-1.927, -1.927, -3.406], [-5.781, -1.927, -3.406], [-5.781, -7.708, -2.044], [-5.781, -3.854, -2.044], [-9.634, -7.708, -2.044], [-1.927, -3.854, -2.044], [-1.927, 0.0, -2.044], [-5.781, 0.0, -2.044], [-3.854, -11.561, -0.681], [-3.854, -7.708, -0.681], [-7.708, -11.561, -0.681], [-7.708, -7.708, -0.681], [-7.708, -3.854, -0.681], [-3.854, -3.854, -0.681], [-3.854, -9.634, 0.681], [-3.854, -5.781, 0.681], [-7.708, -9.634, 0.681], [-7.708, -5.781, 0.681], [-7.708, -1.927, 0.681], [-3.854, -1.927, 0.681], [-5.781, -1.927, 2.044], [-9.634, -9.634, 2.044], [-1.927, -1.927, 2.044], [-5.781, -9.634, 2.044], [-5.781, -5.781, 2.044], [-9.634, -5.781, 2.044], [-5.781, 0.0, 3.406], [-9.634, -7.708, 3.406], [-1.927, 0.0, 3.406], [-5.781, -7.708, 3.406], [-5.781, -3.854, 3.406], [-1.927, -3.854, 3.406], [-3.854, -3.854, 4.769], [-7.708, -11.561, 4.769], [-7.708, -3.854, 4.769], [-3.854, -11.561, 4.769], [-3.854, -7.708, 4.769], [-7.708, -7.708, 4.769], [-3.855, -1.941, 6.155], [-7.628, -9.634, 6.128], [-7.788, -1.926, 6.101], [-3.818, -9.648, 6.148], [-3.88, -5.792, 6.154], [-7.767, -5.786, 6.136], [-5.871, -1.977, 7.398], [-5.845, -5.867, 7.477], [-9.553, -9.653, 7.458], [-9.672, -5.861, 7.558], [-1.927, -1.943, 7.581], [-5.722, -9.623, 7.562], [-6.052, -3.899, 8.768], [-5.598, -0.091, 8.755], [-9.681, -7.815, 8.905], [-5.774, -7.705, 8.945], [-2.087, -3.893, 8.955], [-5.689, -11.547, 8.967], [-4.227, -3.442, 10.056], [-7.401, 0.167, 10.132], [-3.885, -0.748, 10.278], [-7.85, -4.085, 10.325], [-3.846, -7.268, 10.335], [-7.771, -7.894, 10.268], [-7.56, -1.48, 11.891], [-8.163, -10.111, 11.739], [-8.103, -6.057, 11.795], [-2.292, -2.776, 11.86], [-5.742, -11.224, 11.84], [-4.494, -8.876, 12.082], [-4.531, -4.515, 12.202], [-2.809, -6.227, 12.861], [-6.769, -8.175, 13.071], [-10.47, -10.516, 12.978], [-6.846, -3.71, 12.968], [-2.967, -1.2, 13.758], [-8.124, -1.222, 14.163], [-4.042, -3.308, 14.186], [-7.89, -10.59, 14.142], [-7.967, -5.938, 14.171], [-4.097, -8.171, 14.276], [-5.492, -1.257, 14.982], [-5.362, -5.86, 14.954], [-1.59, -3.63, 15.021], [-9.26, -8.226, 15.112], [-5.372, -10.478, 15.058], [-6.724, -3.589, 15.968], [-10.55, -10.52, 16.029], [-2.836, -5.908, 16.031], [-6.703, -8.196, 16.02], [-2.864, -1.234, 16.105], [-4.151, -8.178, 17.018], [-7.97, -5.894, 16.992], [-4.167, -3.587, 16.967], [-7.999, -1.279, 17.001], [-8.012, -10.522, 17.018], [-5.434, -5.889, 17.932], [-1.59, -3.582, 17.931], [-5.446, -1.274, 17.922], [-5.443, -10.511, 17.943], [-9.29, -8.204, 17.958], [-10.608, -10.521, 18.924], [-6.73, -8.205, 18.926], [-2.877, -5.878, 18.91], [-6.732, -3.59, 18.901], [-2.89, -1.281, 18.947], [-4.176, -8.198, 19.886], [-8.015, -5.9, 19.868], [-4.172, -3.595, 19.857], [-8.042, -1.279, 19.879], [-8.047, -10.516, 19.878], [-5.491, -1.276, 20.813], [-5.485, -10.53, 20.838], [-9.327, -8.19, 20.826], [-5.442, -5.909, 20.862], [-1.604, -3.577, 20.827]]}}, {"contact_face": "(110)", "contact_strains_percent": [2.4, -3.5], "area_angstrom2": 89.1, "formula": "Ga49P53Ru30Zr35", "electron_barrier_eV": 1.02, "hole_barrier_eV": 1.22, "interface_energy_J_per_m2": 0.64, "rough_electron_barriers_at_the_semiconductors_upper_and_lower_faces_from_the_field_in_its_middle_eV": [1.22, 0.82], "k_mesh": [6, 2, 1], "largest_force_eV_per_angstrom": 0.102, "relaxation_settled": true, "thickest_mixed_layer_angstrom": 3.0, "contact_atoms": 65, "contact_atoms_over_3.6_angstrom_from_the_semiconductors": 31, "structure_from_the_learned_potential": {"lattice_angstrom": [[3.854, 3.854, 0.0], [-11.561, 11.561, 0.0], [-2.413, -0.703, 35.932]], "species": ["Ru", "Ru", "Ru", "Ru", "Zr", "Ru", "Zr", "Ru", "Zr", "Zr", "Zr", "Zr", "P", "P", "Zr", "Zr", "Zr", "Ru", "Ru", "Zr", "P", "P", "Zr", "P", "Ga", "Ga", "Ga", "Ga", "Ga", "Ga", "P", "P", "P", "P", "P", "P", "Ga", "Ga", "Ga", "Ga", "Ga", "Ga", "P", "P", "P", "P", "P", "P", "Ga", "Ga", "Ga", "Ga", "Ga", "Ga", "P", "P", "P", "P", "P", "P", "Ga", "Ga", "Ga", "Ga", "Ga", "Ga", "P", "P", "P", "P", "P", "P", "Ga", "Ga", "Ga", "Ga", "Ga", "Ga", "P", "P", "P", "P", "P", "P", "Ga", "Ga", "Ga", "Ga", "Ga", "Ga", "P", "P", "P", "P", "P", "P", "Ga", "Ga", "Ga", "Ga", "Ga", "Ga", "P", "P", "P", "P", "P", "P", "Ga", "Ga", "Ga", "Ga", "Ga", "Zr", "Ga", "P", "P", "P", "P", "Zr", "Ru", "Ru", "Zr", "Zr", "Zr", "Ru", "Zr", "Ga", "Ru", "P", "P", "Ru", "Ru", "Ru", "Zr", "Zr", "Ru", "Zr", "Ru", "Zr", "Ru", "Zr", "Zr", "Ru", "Ru", "Ru", "Ru", "Ru", "Ru", "Zr", "Zr", "Zr", "Zr", "Zr", "Zr", "Ru", "Ru", "Ru", "Ru", "Ru", "Ru", "Zr", "Zr", "Zr", "Zr", "Zr", "Zr"], "cartesian_positions_angstrom": [[-6.518, 6.826, -13.739], [-9.177, 11.756, -13.674], [-5.902, 11.229, -13.681], [-0.182, 5.391, -13.556], [1.086, 2.736, -13.477], [-0.805, 0.781, -13.485], [-1.411, 8.031, -13.484], [-3.383, 6.153, -13.446], [-4.555, 8.795, -13.37], [-7.267, 13.666, -13.34], [-7.827, 9.309, -13.36], [-2.142, 3.424, -13.137], [-0.216, 4.315, -11.513], [-3.867, 4.949, -11.287], [-5.965, 6.703, -11.301], [-5.847, 11.263, -11.2], [-9.595, 11.839, -11.185], [-0.058, 2.139, -10.847], [0.094, 6.404, -10.801], [2.368, 3.924, -10.856], [-4.336, 9.086, -10.618], [-7.444, 13.441, -10.554], [-2.444, 7.181, -10.769], [-7.799, 9.433, -10.414], [-1.929, 2.268, -9.049], [-5.919, 9.468, -8.825], [-9.634, 9.599, -8.821], [-1.061, 5.717, -8.755], [1.245, 1.978, -8.802], [-5.605, 5.697, -8.818], [1.938, 3.928, -7.605], [-1.932, 7.636, -7.509], [-9.66, 11.584, -7.54], [-5.814, 11.486, -7.514], [-5.827, 7.624, -7.424], [-1.827, 3.941, -7.433], [-7.754, 7.696, -6.09], [-7.746, 11.572, -6.128], [0.044, 7.733, -6.129], [-3.845, 7.705, -6.104], [-0.047, -0.016, -6.155], [0.085, 3.852, -6.107], [-7.708, 9.634, -4.769], [-7.708, 13.488, -4.769], [-3.854, 5.781, -4.769], [-3.854, 9.634, -4.769], [0.0, 1.927, -4.769], [0.0, 5.781, -4.769], [-5.781, 5.781, -3.406], [-5.781, 9.634, -3.406], [1.927, 5.781, -3.406], [-1.927, 5.781, -3.406], [-9.634, 9.634, -3.406], [1.927, 1.927, -3.406], [-5.781, 7.708, -2.044], [-5.781, 11.561, -2.044], [-1.927, 3.854, -2.044], [-1.927, 7.708, -2.044], [-9.634, 11.561, -2.044], [1.927, 3.854, -2.044], [0.0, 7.708, -0.681], [-3.854, 7.708, -0.681], [0.0, 0.0, -0.681], [0.0, 3.854, -0.681], [-3.854, 11.561, -0.681], [-7.708, 11.561, -0.681], [-3.854, 5.781, 0.681], [-3.854, 9.634, 0.681], [0.0, 1.927, 0.681], [0.0, 5.781, 0.681], [-7.708, 9.634, 0.681], [-7.708, 13.488, 0.681], [1.927, 5.781, 2.044], [-1.927, 5.781, 2.044], [-9.634, 9.634, 2.044], [1.927, 1.927, 2.044], [-5.781, 5.781, 2.044], [-5.781, 9.634, 2.044], [-1.927, 3.854, 3.406], [-1.927, 7.708, 3.406], [-9.634, 11.561, 3.406], [1.927, 3.854, 3.406], [-5.781, 7.708, 3.406], [-5.781, 11.561, 3.406], [0.0, 0.0, 4.769], [0.0, 3.854, 4.769], [-3.854, 11.561, 4.769], [-7.708, 11.561, 4.769], [0.0, 7.708, 4.769], [-3.854, 7.708, 4.769], [0.006, 1.925, 6.15], [0.004, 5.763, 6.154], [-7.717, 9.652, 6.134], [-7.715, 13.483, 6.157], [-3.846, 5.774, 6.106], [-3.855, 9.644, 6.112], [-5.767, 5.786, 7.435], [-5.774, 9.668, 7.452], [-1.949, 5.7, 7.497], [-9.638, 9.661, 7.504], [-1.909, 1.951, 7.53], [1.919, 1.946, 7.534], [-1.854, 7.691, 8.732], [-5.808, 7.745, 8.785], [-5.711, 11.579, 8.873], [-9.647, 11.558, 8.923], [1.934, 3.873, 8.917], [-2.045, 3.818, 9.026], [-3.801, 7.733, 9.956], [-7.654, 11.559, 10.162], [-7.646, 7.722, 10.274], [0.038, 4.158, 10.374], [0.035, 0.145, 10.355], [-0.323, 7.148, 10.769], [-1.376, 2.131, 11.103], [-3.808, 5.701, 11.205], [-3.545, 9.464, 11.587], [-8.15, 13.51, 11.566], [-7.427, 10.095, 12.022], [1.054, 2.565, 12.608], [0.78, 5.217, 12.745], [-5.286, 5.21, 13.014], [-2.197, 4.406, 12.849], [-6.102, 12.662, 13.031], [-6.942, 7.716, 13.032], [-7.774, 15.366, 13.124], [-3.619, 7.381, 13.114], [-8.971, 11.692, 13.151], [-5.275, 9.936, 13.184], [-0.777, 6.783, 13.499], [-1.164, 2.09, 13.774], [1.016, 6.401, 15.426], [-8.045, 12.814, 15.371], [-5.424, 7.574, 15.367], [-6.879, 10.209, 15.283], [-4.081, 5.075, 15.462], [-4.854, 12.081, 15.392], [2.223, 3.725, 15.39], [0.322, 1.814, 15.533], [-0.817, 4.41, 15.406], [-2.132, 6.987, 15.442], [-3.565, 9.542, 15.43], [-10.04, 10.867, 15.494], [0.647, 4.09, 17.746], [-7.72, 15.003, 17.758], [-2.543, 4.728, 17.781], [-5.152, 9.85, 17.701], [-1.918, 9.214, 17.761], [-8.361, 10.501, 17.688], [-1.281, 2.161, 17.832], [-9.616, 13.078, 17.804], [-0.631, 6.657, 17.846], [-7.072, 7.946, 17.712], [-3.86, 7.298, 17.818], [-6.434, 12.404, 17.707], [0.307, 1.799, 20.11], [-8.026, 12.722, 20.073], [0.947, 6.312, 20.173], [-5.443, 7.634, 20.109], [-2.254, 6.982, 20.175], [-4.798, 12.147, 20.047], [2.212, 3.696, 20.123], [-9.96, 10.792, 20.067], [-0.971, 4.421, 20.195], [-3.493, 9.602, 20.098], [-4.181, 5.004, 20.198], [-6.717, 10.213, 20.039]]}, "structure_relaxed_in_r2scan": {"lattice_angstrom": [[3.854, 3.854, 0.0], [-11.561, 11.561, 0.0], [-2.479, -0.747, 35.857]], "species": ["Ru", "Ru", "Ru", "Ru", "Zr", "Ru", "Zr", "Ru", "Zr", "Zr", "Zr", "Zr", "P", "P", "Zr", "Zr", "Zr", "Ru", "Ru", "Zr", "P", "P", "Zr", "P", "Ga", "Ga", "Ga", "Ga", "Ga", "Ga", "P", "P", "P", "P", "P", "P", "Ga", "Ga", "Ga", "Ga", "Ga", "Ga", "P", "P", "P", "P", "P", "P", "Ga", "Ga", "Ga", "Ga", "Ga", "Ga", "P", "P", "P", "P", "P", "P", "Ga", "Ga", "Ga", "Ga", "Ga", "Ga", "P", "P", "P", "P", "P", "P", "Ga", "Ga", "Ga", "Ga", "Ga", "Ga", "P", "P", "P", "P", "P", "P", "Ga", "Ga", "Ga", "Ga", "Ga", "Ga", "P", "P", "P", "P", "P", "P", "Ga", "Ga", "Ga", "Ga", "Ga", "Ga", "P", "P", "P", "P", "P", "P", "Ga", "Ga", "Ga", "Ga", "Ga", "Zr", "Ga", "P", "P", "P", "P", "Zr", "Ru", "Ru", "Zr", "Zr", "Zr", "Ru", "Zr", "Ga", "Ru", "P", "P", "Ru", "Ru", "Ru", "Zr", "Zr", "Ru", "Zr", "Ru", "Zr", "Ru", "Zr", "Zr", "Ru", "Ru", "Ru", "Ru", "Ru", "Ru", "Zr", "Zr", "Zr", "Zr", "Zr", "Zr", "Ru", "Ru", "Ru", "Ru", "Ru", "Ru", "Zr", "Zr", "Zr", "Zr", "Zr", "Zr"], "cartesian_positions_angstrom": [[-6.498, 6.913, -13.696], [-9.129, 11.81, -13.618], [-5.873, 11.291, -13.633], [-0.143, 5.473, -13.518], [1.142, 2.802, -13.418], [-0.746, 0.804, -13.434], [-1.394, 8.103, -13.4], [-3.41, 6.258, -13.383], [-4.545, 8.85, -13.307], [-7.225, 13.728, -13.289], [-7.802, 9.365, -13.302], [-2.08, 3.452, -13.086], [-0.169, 4.362, -11.47], [-3.901, 5.05, -11.168], [-5.992, 6.794, -11.23], [-5.841, 11.331, -11.155], [-9.584, 11.879, -11.111], [-0.052, 2.157, -10.828], [0.068, 6.502, -10.82], [2.363, 3.914, -10.791], [-4.327, 9.158, -10.588], [-7.459, 13.478, -10.511], [-2.468, 7.281, -10.66], [-7.792, 9.45, -10.401], [-1.945, 2.309, -9.084], [-5.918, 9.436, -8.826], [-9.642, 9.625, -8.818], [-1.0, 5.725, -8.759], [1.204, 1.993, -8.763], [-5.619, 5.712, -8.781], [1.929, 3.956, -7.609], [-1.949, 7.624, -7.526], [-9.652, 11.602, -7.534], [-5.805, 11.487, -7.542], [-5.808, 7.623, -7.394], [-1.84, 3.955, -7.452], [-7.76, 7.69, -6.103], [-7.732, 11.572, -6.144], [0.033, 7.734, -6.149], [-3.832, 7.706, -6.101], [-0.053, -0.013, -6.168], [0.071, 3.851, -6.12], [-7.708, 9.634, -4.769], [-7.708, 13.488, -4.769], [-3.854, 5.781, -4.769], [-3.854, 9.634, -4.769], [0.0, 1.927, -4.769], [0.0, 5.781, -4.769], [-5.781, 5.781, -3.406], [-5.781, 9.634, -3.406], [1.927, 5.781, -3.406], [-1.927, 5.781, -3.406], [-9.634, 9.634, -3.406], [1.927, 1.927, -3.406], [-5.781, 7.708, -2.044], [-5.781, 11.561, -2.044], [-1.927, 3.854, -2.044], [-1.927, 7.708, -2.044], [-9.634, 11.561, -2.044], [1.927, 3.854, -2.044], [0.0, 7.708, -0.681], [-3.854, 7.708, -0.681], [0.0, 0.0, -0.681], [0.0, 3.854, -0.681], [-3.854, 11.561, -0.681], [-7.708, 11.561, -0.681], [-3.854, 5.781, 0.681], [-3.854, 9.634, 0.681], [0.0, 1.927, 0.681], [0.0, 5.781, 0.681], [-7.708, 9.634, 0.681], [-7.708, 13.488, 0.681], [1.927, 5.781, 2.044], [-1.927, 5.781, 2.044], [-9.634, 9.634, 2.044], [1.927, 1.927, 2.044], [-5.781, 5.781, 2.044], [-5.781, 9.634, 2.044], [-1.927, 3.854, 3.406], [-1.927, 7.708, 3.406], [-9.634, 11.561, 3.406], [1.927, 3.854, 3.406], [-5.781, 7.708, 3.406], [-5.781, 11.561, 3.406], [0.0, 0.0, 4.769], [0.0, 3.854, 4.769], [-3.854, 11.561, 4.769], [-7.708, 11.561, 4.769], [0.0, 7.708, 4.769], [-3.854, 7.708, 4.769], [0.011, 1.923, 6.149], [0.012, 5.765, 6.149], [-7.729, 9.65, 6.127], [-7.712, 13.484, 6.161], [-3.84, 5.777, 6.09], [-3.858, 9.643, 6.112], [-5.758, 5.799, 7.428], [-5.79, 9.656, 7.452], [-1.95, 5.705, 7.491], [-9.636, 9.649, 7.526], [-1.904, 1.952, 7.539], [1.926, 1.939, 7.548], [-1.849, 7.703, 8.708], [-5.828, 7.734, 8.786], [-5.713, 11.557, 8.875], [-9.649, 11.559, 8.949], [1.939, 3.868, 8.929], [-2.027, 3.829, 8.996], [-3.815, 7.789, 9.939], [-7.643, 11.558, 10.189], [-7.665, 7.683, 10.316], [0.031, 4.142, 10.373], [0.033, 0.178, 10.413], [-0.366, 7.2, 10.786], [-1.409, 2.174, 11.108], [-3.609, 5.746, 11.134], [-3.391, 9.42, 11.61], [-8.181, 13.529, 11.63], [-7.417, 10.196, 12.144], [1.016, 2.559, 12.675], [0.722, 5.264, 12.718], [-5.172, 5.067, 12.804], [-2.164, 4.411, 12.84], [-6.065, 12.61, 13.0], [-6.907, 7.761, 13.002], [-7.769, 15.352, 13.173], [-3.678, 7.354, 13.153], [-8.945, 11.711, 13.178], [-5.132, 9.916, 13.23], [-0.795, 6.794, 13.586], [-1.209, 2.044, 13.795], [0.972, 6.436, 15.401], [-8.116, 12.823, 15.426], [-5.469, 7.63, 15.452], [-6.884, 10.228, 15.298], [-4.168, 5.089, 15.435], [-4.889, 12.135, 15.415], [2.182, 3.745, 15.433], [0.287, 1.839, 15.559], [-0.861, 4.412, 15.415], [-2.214, 6.969, 15.478], [-3.566, 9.577, 15.436], [-10.072, 10.856, 15.483], [0.604, 4.095, 17.773], [-7.767, 15.015, 17.765], [-2.591, 4.729, 17.774], [-5.172, 9.879, 17.703], [-1.942, 9.22, 17.763], [-8.396, 10.515, 17.697], [-1.334, 2.179, 17.851], [-9.665, 13.081, 17.807], [-0.68, 6.668, 17.851], [-7.101, 7.965, 17.711], [-3.895, 7.298, 17.823], [-6.468, 12.422, 17.715], [0.276, 1.806, 20.082], [-8.065, 12.738, 20.04], [0.916, 6.329, 20.143], [-5.48, 7.652, 20.069], [-2.302, 6.99, 20.144], [-4.839, 12.166, 20.003], [2.172, 3.719, 20.114], [-10.001, 10.803, 20.045], [-1.007, 4.434, 20.193], [-3.529, 9.611, 20.082], [-4.236, 5.027, 20.216], [-6.755, 10.219, 20.013]]}}], "notes_on_the_results": {"notes": ["in cells 1, 2, 3 and 4 the two interfaces together are rich in the semiconductor's anions, as the search could choose among a face's endings and add atoms; a real contact with fewer to draw on could have another barrier", "in all of its cells the two crystals have mixed, so the interface isn't abrupt: the barrier there is that of the mixed layer found, and not of the contact's own crystal and face, and the interface energy includes the heat of that reaction, as far as this thin cell and short search let it go", "the search could add or remove atoms at the chemical potentials given, as if from a reservoir, and the interface energy includes what that gained; had the two crystals been their only source, with pure elements left over, the same cells would give 1.06 J/m², or less if those elements reacted in turn"]}, "run_times": ["structure search with the learned potential PET-MAD, 6 runs (116 to 173 atoms): 358 to 757 s each on 16 vCPUs (AMD EPYC).", "r²SCAN relaxation in our DFT code, 4 runs (116 to 173 atoms): 255 to 2,443 s each on 16 vCPUs (AMD EPYC, Intel Xeon).", "r²SCAN single point in our DFT code (173 atoms): 673 s on 16 vCPUs (AMD EPYC).", "r²SCAN single point in our DFT code, 3 runs (116 to 170 atoms): 131 to 343 s each on 16 vCPUs (AMD EPYC)."]}